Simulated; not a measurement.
{"formula": "La6YSc", "space_group": "P4/mmm", "property": "relaxed structure and formation energy", "method": {"name": "r²SCAN", "program": "dft", "known_error": "On alloys and other crystals with few anions or none in our tests, it missed measured formation enthalpies by 0.05 eV per atom and volumes by 1.5% on average. Its competing phases and elements may have used any of our builds. Put on one zero, their energies agreed within 0.13 meV per atom in nine of ten, but about one magnetic run in fifty ended in another state."}, "notes": ["The hull is built from a list of measured and predicted phases of these elements, in the same method. Most of those were relaxed by a learned potential and then loosely by DFT, which in a few left the potential's cell as it was.", "In our tests the cohesive energies of 22 transition metals missed by 0.4 eV per atom on average, and a compound carries its elements' errors in proportion.", "The states at the Fermi level are averaged over about 0.1 eV.", "A label such as La1 counts that element's sites, in the structure's order.", "The formation energy is relative to double hcp La, hcp Y (ferromagnetic in r²SCAN, unlike the real metal; the moments lower that metal by about 40 meV per Y atom) and hcp Sc (ferromagnetic in r²SCAN, unlike the real metal; the moments lower that metal by about 40 meV per Sc atom).", "Our list of phases has no other structure of this formula, so none was compared."], "caution": "Some of these results are doubtful; see the notes after them.", "structure": {"cell": {"a": 5.222, "c": 10.378}, "sites": [["La", "1a", 0, 0, 0], ["La", "1b", 0, 0, 0.5], ["La", "4i", 0, 0.5, 0.253], ["Y", "1c", 0.5, 0.5, 0], ["Sc", "1d", 0.5, 0.5, 0.5]], "relaxed_in": "r²SCAN", "before_relaxation": {"source": "a calculated one from the Alexandria database", "space_group": "P4/mmm", "cell": {"a": 5.159, "c": 10.318}, "sites": [["La", "1a", 0, 0, 0], ["La", "1b", 0, 0, 0.5], ["La", "4i", 0, 0.5, 0.2548], ["Y", "1c", 0.5, 0.5, 0], ["Sc", "1d", 0.5, 0.5, 0.5]]}}, "values": {"formation_energy_eV_per_atom": 0.031, "energy_above_hull_meV_per_atom": 31, "cohesive_energy_eV_per_atom": 3.94, "band_gap_eV": 0.0, "states_at_fermi_level_per_eV_per_atom": 1.18, "unenhanced_sommerfeld_coefficient_mJ_per_K2_per_mol_of_atoms": 2.78, "density_g_per_cm3": 5.67, "volume_Å3_per_atom": 35.38, "magnetic_order": "antiferromagnetic", "kind_of_order_is_decided_in_this_method": true, "net_moment_μB_per_formula_unit": 0.0, "dimensions_of_bonding": 3, "is_polar": false, "nearest_neighbours_Å": {"La–La": 3.66, "La–Sc": 3.66, "La–Y": 3.69}, "neighbours": {"La1": "4 Y at 3.69 Å and 8 La at 3.70 Å [cuboctahedron]", "La2": "8 La at 3.66 Å and 4 Sc at 3.69 Å [cuboctahedron]", "La3": "8 La (2 at 3.66, 4 at 3.69 and 2 at 3.70 Å), 2 Sc at 3.66 Å and 2 Y at 3.70 Å [cuboctahedron]", "Y": "12 La (4 at 3.69 and 8 at 3.70 Å) [cuboctahedron]", "Sc": "12 La (8 at 3.66 and 4 at 3.69 Å) [cuboctahedron]"}, "lowest_mixture_of_other_formulas": [{"formula": "La", "share_of_atoms": 0.75}, {"formula": "Sc", "share_of_atoms": 0.125}, {"formula": "Y", "share_of_atoms": 0.125}], "energy_above_that_mixture_meV_per_atom": 31}, "notes_on_the_results": {"notes": ["DFT reaches this structure both by itself and after a learned potential has taken the relaxation's first steps. No distortion of lower symmetry was looked for, except any that an order of spins or orbitals brings, so the crystal may be unstable against one.", "Only some starts reach its moments, and DFT often gives such a metal moments that the real one lacks, so this one's may not be real."]}, "run_times": {"relaxation_and_ground_state": ["The learned potential PET-MAD, first guess at the structure, which DFT may not use (8 atoms): 14 s on 4 vCPUs (AMD EPYC).", "r²SCAN single point, 20 runs: from 10 s (8 atoms, 128 k-points, light settings) to 66 s (16 atoms, 64 k-points, spin-polarised, light settings) on 4 vCPUs (AMD EPYC), summing to 9.1 min.", "r²SCAN single point, 3 runs (16 atoms, spin-polarised, light settings): from 24 s (75 k-points) to 34 s (64 k-points) on 16 vCPUs (AMD EPYC), summing to 91 s.", "r²SCAN relaxation, 4 runs (8 atoms): from 15 s (150 k-points, 2 steps) to 24 s (128 k-points, 4 steps) on 4 vCPUs (AMD EPYC), summing to 80 s.", "r²SCAN relaxation, 3 runs (16 atoms, spin-polarised): from 47 s (72 k-points, 4 steps) to 99 s (196 k-points, 4 steps) on 16 vCPUs (AMD EPYC), summing to 3.4 min.", "r²SCAN single point with band energies (16 atoms, 196 k-points, bands at 62 k-points, spin-polarised): 84 s on 16 vCPUs (AMD EPYC).", "Together these used 2.4 vCPU-hours."]}}